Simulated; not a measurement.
{"formula": "LaRh2Ga", "space_group": "R-3m", "property": "electric field gradients and quadrupole couplings", "method": {"name": "r²SCAN", "program": "dft", "known_error": "In our tests on 74 crystals, 83 quadrupole couplings of various elements lay typically 10% from the measured ones, and within 25% four times in five, though small ones can be far off."}, "notes": ["The gradients are for atoms at rest. Vzz is the tensor's principal value of largest size. A coupling is the size of eQVzz/h, for the isotope's tabulated quadrupole moment Q (Stone, IAEA, INDC(NDS)-0833, 2021)."], "caution": "Some of these results are doubtful; see the notes after them.", "structure": {"cell": {"a": 4.28, "c": 14.847}, "sites": [["La", "3a", 0, 0, 0], ["Rh", "6c", 0, 0, 0.2088], ["Ga", "3b", 0, 0, 0.5]], "relaxed_in": "r²SCAN", "starting_structure": "a calculated one from the Alexandria database"}, "values": {"sites": {"La": {"Vzz_1e21_V_per_m2": -13.8, "asymmetry": 0.0, "isotope": "139La", "quadrupole_coupling_size_MHz": 68.8, "highest_NQR_line_MHz": 14.8}, "Rh": {"Vzz_1e21_V_per_m2": 7.16, "asymmetry": 0.0}, "Ga": {"Vzz_1e21_V_per_m2": 8.7, "asymmetry": 0.0, "Vzz_axis": "along c", "isotope": "69Ga", "quadrupole_coupling_size_MHz": 36.0, "highest_NQR_line_MHz": 18.0}}}, "ground_state": {"method": "r²SCAN", "program": "dft", "energy_above_hull_meV_per_atom": 101, "magnetic_order": "none"}, "notes_on_the_results": {"notes": ["By Löwdin's projections, Ga's p orbital along the axis of Vzz holds 0.69 electrons, and the two across it 0.75 each on average. These counts move charge from anions to cations, so they compare only between sites with like neighbours, and to about 0.03 electron. In our tests an imbalance of under 0.2 electron followed the gradient poorly.", "At La and Rh, a coarser mesh of k-points may change the gradient by up to a quarter, or by 0.04 × 10²¹ V/m² where it is small."]}, "run_times": {"this_property": ["r²SCAN single point with electric field gradients (4 atoms, 16,000 k-points): 30 s on 16 vCPUs (Intel Xeon).", "r²SCAN single point with electric field gradients (4 atoms, 5,600 k-points): 45 s on 4 vCPUs (Intel Xeon).", "r²SCAN single point (4 atoms, 3,125 k-points): 40 s on 4 vCPUs (Intel Xeon).", "Together these used 14 vCPU-minutes."]}}